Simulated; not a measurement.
{"formula": "MnNi2CuN", "space_group": "P4/mmm", "property": "Bader charges", "method": {"name": "r²SCAN, with Bader's analysis of the density", "program": "our DFT code", "known_error": "In our tests on over 100 crystals, our DFT code's and VASP's mean charges of an element differed by 0.01 e in the median, and by about 0.3 e at most, in perchlorates, where our DFT code's match a calculation with all the electrons."}, "notes": ["A Bader charge is not an oxidation state: in a salt it's usually smaller, and in an alloy it also counts how the atoms share the space.", "Our own script averages the atoms' charges, and gives any maximum of the density on a bond between two like atoms of a non-metal or metalloid to those atoms.", "Electrons between the atoms, as in an electride, count as an atom's unless the density has a maximum there.", "The remaining notes are on the crystal's structure and ground state.", "r²SCAN can give a metal moments that are too large, or that the real one lacks, and can choose the wrong order."], "structure": {"cell": {"a": 3.747, "c": 3.819}, "sites": [["Mn", "1a", 0, 0, 0], ["Ni", "2e", 0, 0.5, 0.5], ["Cu", "1c", 0.5, 0.5, 0], ["N", "1b", 0, 0, 0.5]], "relaxed_in": "r²SCAN", "starting_structure": "a calculated one from the Alexandria database"}, "values": {"mean_charges_e": {"Mn": 1.0, "Ni": 0.28, "Cu": -0.18, "N": -1.38}, "mean_basin_volumes_Å3": {"Mn": 10.1, "Ni": 11.0, "Cu": 13.5, "N": 8.0}}, "ground_state": {"method": "r²SCAN", "program": "our DFT code", "energy_above_hull_meV_per_atom": 56, "magnetic_order": "antiferromagnetic"}, "run_times": {"this_property": ["Our DFT code, r²SCAN single point with Bader charges (10 atoms, 784 k-points, spin-polarised): 61 s on 4 vCPUs (AMD EPYC)."]}}